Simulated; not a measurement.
{"film": "amorphous In–Ga–Zn oxide (In:Ga:Zn = 5:1:6)", "defect": "one H in an oxygen vacancy", "method": "Plane-wave PAW DFT in VASP 6.6.1, with the potentials In_d, Ga_d_GW, Zn, O and H, at 450 eV, in a periodic amorphous cell of about 72 metal atoms, made self-consistent at the one k-point (¼, ¼, ¼). Each run begins with a rough one in PBEsol, which in a charged cell gives a BRMIX warning, as it starts from neutral atoms. Every run is a single point at a structure that r²SCAN relaxed in our DFT code, in a cell that a learned potential had quenched. A defect's structure is a minimum from a search about one site. It needn't be the lowest there, nor its charge the stable one. The cell has one defect for about 100 O, and a uniform background cancels any charge. Its O are matched to the perfect film's by the least movement, which also names any vacant site, and a distance from the defect is from the nearest of that site and its H. r²SCAN and LAK are meta-GGAs, and HSE06 is a screened hybrid. A shift is a core electron's binding energy, as XPS sees it, less its element's mean in the perfect cell. An initial-state shift has no hole, and is that of the depth of r²SCAN's 1s level, for the metals too. A shift with the hole comes from the cost in total energy of taking an electron from one atom's O 1s, In 3d, Ga 2p or Zn 2p shell and out of the cell, while the valence electrons relax, without spin, and the atoms and the other core electrons are held. That cost less the 1s level's depth is set against its mean over eight O, or two atoms of that metal, drawn at random from the perfect cell, and the difference is added to the initial-state shift. A defect's cell is aligned with the perfect one on the levels of the half of the atoms that lie furthest from the defect. The atoms described are any hydroxyl's O, the nearest metal to any H on metal and, where electrons are trapped, the nearby metal or pair of metals whose spheres gain most s electrons in r²SCAN. Beside an H, those must also match the metals that hold the electrons in our DFT code. If that leaves no O or no metal, the most changed one is added, which is that within 4 Å whose 1s level the defect moves most, up or down. In, Ga and Zn count as bonded to O within 2.65, 2.35 and 2.5 Å, and to H within 2.45, 2.2 and 2.25, and H to O within 1.3.", "film's_making": "The film is modelled by 7 cubic, periodic and stoichiometric cells of 162 atoms, with no surface and no hydrogen of their own. A learned potential cooled each from a melt, at 10 K/ps from 1,900 to 700 K, at no pressure. 1 more of this film's cells was dropped for beginning to crystallise. r²SCAN relaxed the cells to zero pressure, though a cube keeps a shear stress of about 1 GPa, and aged them: it put a vacancy (neutral, and +2) or a proton at each O, or a hydride beside each metal atom, relaxed, undid that and relaxed again, and kept any form that was over 0.04 eV lower with no O–O or metal–metal bond. A wider search can still find lower ones. A sputtered or ALD film isn't made so, and its structure may differ.", "known_errors": "An initial-state shift can have the wrong sign beside a defect: in our first 450 or so defects, r²SCAN's hole added 0.4 to 1.0 eV at a hydroxyl, and took 0.3 to 1.0 eV from a metal with trapped electrons, 0.2 ± 0.1 from a hydride's metal and 0.1 ± 0.2 from an O beside a vacancy. Beside a charged defect that was alone, with no free carriers, the shifts would be roughly 0.2 eV higher for each positive charge and lower for each negative one, which can be 100% of them, and that isn't added. The few drawn atoms leave the zero of the shifts with a hole unsure by about 0.04 eV, or 8% of a shift of 0.5 eV. In five defects' cells, a cutoff of 600 eV or four k-points moved r²SCAN's shifts by at most 0.01 eV, or 2% of their mean size. Between gases, such shifts were within about 5% of those of PySCF with all electrons, though each metal had only two or three gases. No larger cell was tried, and no second code has repeated a film.", "lab_check": "Against hydroxyls' measured O 1s shifts in eight crystalline hydroxides and oxyhydroxides, r²SCAN's were 14% (0.16 eV) off on average, mostly too small, which passes our bar of 25%. LAK's and HSE06's were 12% off. In amorphous InGaZnO₄, ZnGa₂O₄ and ZnAl₂O₄, seven separations of O 1s from a metal's line, less the same in that metal's own oxide, were 92% (0.23 eV) off in r²SCAN, which misses that bar, though the sources themselves scatter by 0.1 to 0.3 eV. The shifts of metal–metal bonds in GaSe and InSe had the right sign and were 33% too small, but are too few for a test. No shift at a vacancy or a hydride was checked.", "series": "XPS shifts: single H atoms in oxygen vacancies in amorphous In–Ga–Zn oxide (In:Ga:Zn = 5:1:6)", "cell": {"name": "cell 6, site 130", "atoms_with_no_defect": "In30 Ga6 Zn36 O90", "side_Å": 12.75, "film's_density_g/cm³": 6.14}, "charge": "+1", "hydrogen_is": "H on metal", "metals_about_the_vacant_site_in_the_perfect_film": "InZn2", "atoms_within_4_Å_of_the_defect_or_described_below,_by_their_numbers_in_this_cell,_xyz_in_Å": "the vacant site: 0.39 -0.39 0.21; H 161: 0.00 0.00 0.00; Zn 68: 0.39 1.50 0.54; Zn 56: -1.37 -0.98 -0.44; In 15: 1.83 -1.74 -0.97; O 126: -0.31 -2.10 -1.58; O 150: -1.26 -2.37 1.05; Zn 61: 0.80 -2.33 2.19; O 118: 3.31 -0.65 0.04; O 146: 1.45 -3.12 0.53; O 78: 1.88 2.23 -0.55; O 149: -1.11 2.77 0.01; O 137: 1.28 1.58 2.27; Zn 45: -1.63 -1.03 2.45; O 101: -3.09 -0.15 -0.18; O 95: -1.88 0.92 2.30; Zn 65: -2.62 1.60 0.62; Zn 39: 2.49 0.95 -1.90; O 105: -0.04 -1.09 3.54; O 159: 2.14 -0.72 -2.76; In 7: -0.33 -3.96 -0.31; In 25: -0.20 1.07 3.77; O 103: 1.20 1.72 -3.31", "about_this_form": ["The film doesn't go back once this defect is undone, so its changes include a lasting rearrangement."], "atoms": [{"line": "O 1s of atom 103", "is": "the most changed O within 4 Å", "neighbours_(and_how_many_O_each_metal_has)": "Zn at 2.00 Å (4 O), Zn at 2.06 Å (5 O), Zn at 2.06 Å (4 O), In at 2.14 Å (5 O)", "from_the_defect_Å": 3.92, "in_the_perfect_film": "Zn at 1.98 Å (4 O), Zn at 2.00 Å (4 O), Zn at 2.02 Å (4 O), In at 2.19 Å (5 O)", "moved_from_there_Å": 0.75, "initial-state_shift_in_r²SCAN_eV": -0.42, "of_which_the_change_from_the_perfect_film_eV": -0.33, "shift_with_the_hole_eV": {"r²SCAN": -0.52, "LAK": -0.54, "HSE06": -0.55}}, {"line": "Zn 2p of atom 68", "is": "the nearest metal to an H on metal", "neighbours": "O at 1.94, 1.98 and 2.03 Å; H at 1.64 Å; nearest metal Zn at 2.87 Å", "from_the_defect_Å": 1.64, "in_the_perfect_film": "O at 1.90, 1.98, 1.99 and 2.00 Å; nearest metal Zn at 2.75 Å", "moved_from_there_Å": 0.11, "initial-state_shift_in_r²SCAN_eV": 0.46, "of_which_the_change_from_the_perfect_film_eV": 0.69, "shift_with_the_hole_eV": {"r²SCAN": 0.19, "LAK": 0.18, "HSE06": 0.18}}], "other_atoms_within_4_Å": {"columns": "the atom (and its neighbours), its distance from the defect in Å, its initial-state shift in r²SCAN, and the change in that from the perfect film, in eV", "rows": ["Zn 56 (3 O and 1 H, was 4 O) 1.74 0.76 0.67", "In 15 (5 O) 2.30 -0.09 0.01", "O 126 (In2Zn2, was InZn3) 2.58 0.00 0.07", "O 150 (In2Zn3) 2.71 0.22 0.15", "Zn 61 (5 O) 2.80 0.02 -0.07", "O 118 (In3) 2.93 -0.41 -0.07", "O 146 (In2Zn, was In3Zn) 2.94 -0.13 -0.21", "O 78 (InZn3) 2.96 0.23 0.11", "O 149 (In2Zn2) 2.98 0.16 0.12", "O 137 (In2Zn, was In2Zn2) 2.98 -0.31 -0.11", "Zn 45 (4 O) 3.09 0.20 -0.07", "O 101 (Zn4) 3.10 0.23 0.16", "O 95 (In2Zn2) 3.11 0.23 -0.10", "Zn 65 (4 O) 3.13 0.21 0.25", "Zn 39 (4 O) 3.27 0.01 0.05", "O 105 (InZn3) 3.43 -0.18 0.04", "O 159 (In2Zn2) 3.46 -0.20 -0.24", "In 7 (6 O) 3.68 -0.19 -0.07", "In 25 (6 O) 3.90 -0.53 -0.14"]}, "initial-state_shifts_in_r²SCAN_of_the_cell's_89_O": {"mean_change_from_the_perfect_film_of_the_12_within_4_Å_eV": -0.04, "greatest_eV": {"here": 0.78, "at_the_same_sites_in_the_perfect_film": 0.93}, "number_over_+0.8_eV": {"here": 0, "at_the_same_sites_in_the_perfect_film": 1}}, "rough_addition_to_the_shifts_beside_the_defect_if_it_were_alone,_with_no_background_or_free_carriers,_as_a_point_charge_in_the_film's_calculated_static_permittivity_eV": 0.19, "mean_seconds_for_one_hole_on_16_vCPUs,_with_the_last_two_starting_from_r²SCAN's_orbitals": {"the start in PBEsol": 248, "r²SCAN": 424, "LAK": 486, "HSE06": 2908}, "run_times": ["r²SCAN ground state, with core levels and field gradients, in VASP, 2 runs (162 atoms): 634 to 640 s each on 16 vCPUs (AMD EPYC, Intel Xeon).", "single points with a core hole in r²SCAN, then LAK, then HSE06, in VASP, 2 runs (162 atoms): 3,685 to 4,448 s each on 16 vCPUs (AMD EPYC).", "LAK ground state, with core levels and field gradients, in VASP (162 atoms): 713 s on 16 vCPUs (Intel Xeon).", "HSE06 ground state, with core levels and field gradients, in VASP (162 atoms): 2,430 s on 16 vCPUs (AMD EPYC)."]}